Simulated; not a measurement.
{"formula": "Bi(SO3)F", "space_group": "P2_1/m", "property": "electric field gradients and quadrupole couplings", "method": {"name": "r²SCAN", "program": "dft", "known_error": "In our tests on 74 crystals, 83 quadrupole couplings of various elements lay typically 10% from the measured ones, and within 25% four times in five, though small ones can be far off."}, "notes": ["The gradients are for atoms at rest. Vzz is the tensor's principal value of largest size. A coupling is the size of eQVzz/h, for the isotope's tabulated quadrupole moment Q (Stone, IAEA, INDC(NDS)-0833, 2021, and for Bi arXiv:2503.19488). A site's number counts its element's sites in the structure's order. The gradients are calculated with harder PAW data than usual, which can change the gradients at elements other than Bi by about a tenth.", "Spin–orbit coupling is left out, which can move the gradients at and beside Bi. In our tests it moved some heavy elements' by next to nothing, and Bi's in Bi₂Se₃ by over half.", "The remaining notes are on the crystal's structure and ground state.", "With spin–orbit coupling a gap in r²SCAN is usually too narrow, so it needn't be nearer the real one than the gap without."], "values": {"sites": {"Bi": {"Vzz_1e21_V_per_m2": -21.2, "asymmetry": 0.12, "Vzz_axis": "at 44° to its shortest bond (to F)", "isotope": "209Bi", "quadrupole_coupling_size_MHz": 216, "highest_NQR_line_MHz": 36.0}, "S": {"Vzz_1e21_V_per_m2": -21.5, "asymmetry": 0.09, "isotope": "33S", "quadrupole_coupling_size_MHz": 36.1, "highest_NQR_line_MHz": 18.1}, "O1": {"Vzz_1e21_V_per_m2": 12.7, "asymmetry": 0.1, "isotope": "17O", "quadrupole_coupling_size_MHz": 7.86, "highest_NQR_line_MHz": 2.35}, "O2": {"Vzz_1e21_V_per_m2": 13.0, "asymmetry": 0.32, "isotope": "17O", "quadrupole_coupling_size_MHz": 8.05, "highest_NQR_line_MHz": 2.37}, "F": {"Vzz_1e21_V_per_m2": 10.9, "asymmetry": 0.05}}}, "structure": {"cell": {"a": 4.555, "b": 7.05, "c": 6.488, "beta": 89.46}, "sites": [["Bi", "2e", 0.0908, 0.25, 0.1566], ["S", "2e", 0.8598, 0.25, 0.6674], ["O", "2e", 0.1033, 0.25, 0.5039], ["O", "4f", 0.0569, 0.5838, 0.1866], ["F", "2e", 0.6208, 0.25, 0.1953]], "relaxed_in": "r²SCAN", "starting_structure": "a calculated one, made by putting other elements into a structure from the Materials Project or the Crystallography Open Database and relaxing it with the learned potential PET-OMat"}, "ground_state": {"method": "r²SCAN", "program": "dft", "energy_above_hull_meV_per_atom": 105, "magnetic_order": "none"}, "notes_on_the_results": {"notes": ["By Löwdin's projections, Bi's p orbital along the axis of Vzz holds 0.48 electrons, and the two across it 0.45 each on average. These counts move charge from anions to cations, so they compare only between sites with like neighbours, and to about 0.03 electron. In our tests an imbalance of under 0.2 electron followed the gradient poorly.", "The remaining notes are on the crystal's structure and ground state.", "Without spin–orbit coupling, a wide gap in r²SCAN of an oxide of Bi is typically within about 10% of the measured edge of absorption."]}, "run_times": {"this_property": ["r²SCAN single point with electric field gradients (12 atoms, 200 k-points, 800 eV cutoff): 38 s on 4 vCPUs (AMD EPYC).", "r²SCAN single point (12 atoms, 200 k-points): 15 s on 4 vCPUs (AMD EPYC).", "Together these used 3.5 vCPU-minutes."]}}